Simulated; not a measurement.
{"formula": "TiPo", "space_group": "P6_3/mmc", "property": "electric field gradients and quadrupole couplings", "method": {"name": "r²SCAN", "program": "dft", "known_error": "In our tests on 74 crystals, none a known magnet or with a U, 83 quadrupole couplings lay typically 10% from the measured ones, but small ones can be far off, and in four salts with nearly degenerate d orbitals Fe's Mössbauer splittings were mostly 1.6 to 3 times too large."}, "notes": ["The gradients are for atoms at rest. Vzz is the tensor's principal value of largest size. A coupling is the size of eQVzz/h, for the isotope's tabulated quadrupole moment Q (Stone, IAEA, INDC(NDS)-0833, 2021).", "Spin–orbit coupling is left out, which can move the gradients at and beside Po. In our tests it moved some heavy elements' by next to nothing, and Bi's in Bi₂Se₃ by over half.", "We haven't compared a gradient at Po with measurement, so the known error doesn't cover it.", "The gradients are those of the magnetic state, whose order, uneven filling of the orbitals or slight distortion can give a site a gradient or an asymmetry that the structure's symmetry forbids. Where it makes a site's atoms differ, the largest is given. An NQR line leaves out the hyperfine field of that order, which would split it.", "The remaining notes are on the crystal's structure and ground state.", "A real form can lie above another if it is made at high pressure or temperature. DFT can also misrank two forms, as r²SCAN puts rutile above anatase, and hcp Co above bcc.", "Nearly all the compounds of Po from which the hull is built are copies of like elements' compounds, so a missing competing phase is likelier than usual.", "A non-collinear magnetic order, of which none was calculated, may be lower.", "r²SCAN can give a metal moments that are too large, or that the real one lacks, and can choose the wrong order."], "caution": "Some of these results are doubtful; see the notes after them.", "structure": {"cell": {"a": 4.161, "c": 6.986}, "sites": [["Ti", "2a", 0, 0, 0], ["Po", "2c", "1/3", "2/3", 0.25]], "relaxed_in": "r²SCAN", "starting_structure": "a measured one from the Crystallography Open Database"}, "values": {"sites": {"Ti": {"Vzz_1e21_V_per_m2": -1.72, "asymmetry": 0.35, "Vzz_axis": "towards a neighbouring Po", "isotope": "49Ti", "quadrupole_coupling_size_MHz": 10.3, "highest_NQR_line_MHz": 2.18}, "Po": {"Vzz_1e21_V_per_m2": 2.87, "asymmetry": 0.41}}}, "ground_state": {"method": "r²SCAN", "program": "dft", "energy_above_hull_meV_per_atom": 142, "magnetic_order": "antiferromagnetic"}, "notes_on_the_results": {"notes": ["At Po, a coarser mesh of k-points may change the gradient by up to a quarter, or by 0.04 × 10²¹ V/m² where it is small.", "The remaining notes are on the crystal's structure and ground state.", "Its volume ends 16% larger and its cell's c ends 6% longer than in the measured structure from which it began, which is beyond the usual error.", "One compound that might be among its lowest competing phases, Ti₁₃Po₂₄ (structure by analogy, space group P-1, with 37 atoms in its primitive cell), went uncalculated, so the energy above the hull may be too low.", "Another structure of this formula, one built by analogy with a form of TiTe, in space group P4/nmm, lies 102 meV per atom below the crystal.", "In its magnetic order, a distortion strains the crystal by up to 1.8% and shifts atoms by up to 0.02 Å, which is averaged out in the structure that is given.", "Spin–orbit coupling takes the ground state's density of states at the Fermi level from 0.69 to 0.49 per eV per atom. So large a change may come from a sharp peak, and is then unreliable."]}, "run_times": {"this_property": ["r²SCAN single point with electric field gradients, 2 runs (8 atoms, spin-polarised): 43 s (910 k-points) and 57 s (1,920 k-points) on 16 vCPUs (AMD EPYC)."]}}